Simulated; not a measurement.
{"formula": "CaCu2Zn5", "space_group": "Immm", "property": "plasma frequency and Fermi velocity", "method": {"name": "r²SCAN", "program": "The DFT code and BoltzTraP2 26.3.1", "known_error": "In our tests on 28 metals, its plasma frequencies missed the measured ones by 13% in the median and were mostly too high, most of all in the magnets Fe and FeSn, at 1.7 and 2.6 times the measured."}, "notes": ["BoltzTraP2 interpolated the bands from 1976 irreducible k-points. The sums over the Fermi surface are at 300 K, without spin–orbit coupling. The plasma frequency is Drude's, unscreened. All electrons are taken to have one mean free path λ, which isn't calculated. Correlations that make electrons heavier are left out."], "structure": {"cell": {"a": 3.863, "b": 7.178, "c": 9.434}, "sites": [["Ca", "2a", 0, 0, 0], ["Cu", "4j", 0.5, 0, 0.247], ["Zn", "2d", 0.5, 0, 0.5], ["Zn", "8l", 0, 0.1857, 0.35]], "relaxed_in": "r²SCAN", "starting_structure": "a calculated one from the Alexandria database"}, "values": {"plasma_frequency_eV": 6.81, "rms_fermi_velocity_1e5_m_per_s": 8.83, "resistivity_times_mean_free_path_1e-16_ohm_m2": 9.8, "lowest_plasma_frequency_eV": 6.45, "highest_plasma_frequency_eV": 7.27, "resistivity_times_mean_free_path_along_best_axis_1e-16_ohm_m2": 8.82, "resistivity_times_mean_free_path_along_worst_axis_1e-16_ohm_m2": 11.0}, "ground_state": {"method": "r²SCAN", "program": "dft", "energy_above_hull_meV_per_atom": 81, "magnetic_order": "none"}, "notes_on_the_results": {"notes": ["The plasma frequency is 7.27 eV along a, 6.67 along c and 6.45 along b, with a root mean square of 6.81. On their own k-mesh, these sums have 0.37 states per eV and atom at the Fermi level.", "The resistivity times λ is 8.82 × 10⁻¹⁶ Ω m² along a, 9.85 along c and 11.0 along b, with a harmonic mean of 9.80."]}, "run_times": {"this_property": ["r²SCAN single point with band energies (8 atoms, 360 k-points, bands at 106 k-points): 21 s on 4 vCPUs (AMD EPYC).", "r²SCAN single point with band energies, 7 runs (8 atoms, 360 k-points): from 12 s (bands at 268 k-points) to 18 s (bands at 988 k-points) on 16 vCPUs (AMD EPYC), summing to 1.7 min.", "BoltzTraP2, band interpolation and Boltzmann transport, 4 runs (8 atoms, 6 bands): from 10 s (268 irreducible k-points) to 33 s (1,976 irreducible k-points) on 4 vCPUs (Intel Xeon), summing to 69 s.", "Together these used 33 vCPU-minutes."]}}